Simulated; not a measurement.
{"formula": "FrSnAs", "space_group": "P6_3mc", "property": "refractive index and optical absorption", "method": {"name": "r²SCAN+rVV10 by independent particles, moved to HSE06's gap, without excitons, local fields, phonons or spin–orbit coupling", "program": "dft", "known_error": "In our tests on 54 crystals with direct gaps over 1.2 eV, it missed the refractive index measured below the gap by 3% on average, while Abbe numbers were about a quarter too high, and absorption near the edge was often only half the measured."}, "notes": ["Coordinates of k are in the reciprocal axes of the conventional cell.", "The remaining notes are on the crystal's structure and ground state.", "Nearly all the compounds of Fr from which the hull is built are copies of like elements' compounds, so a missing competing phase is likelier than usual.", "With spin–orbit coupling a gap in r²SCAN+rVV10 is usually too narrow, so it needn't be nearer the real one than the gap without."], "caution": "Some of these results are doubtful; see the notes after them.", "structure": {"cell": {"a": 4.216, "c": 14.17}, "sites": [["Fr", "2b", "1/3", "2/3", 0], ["Sn", "2a", 0, 0, 0.2238], ["As", "2b", "1/3", "2/3", 0.3141]], "relaxed_in": "r²SCAN+rVV10", "starting_structure": "a guess, made by putting other elements into another crystal's structure, with its cell estimated from like compounds, by learned potentials and a fit to DFT's volumes"}, "values": {"refractive_index_at_long_wavelengths": 3.32, "electronic_permittivity": 11.0, "refractive_index_at_589_nm": 4.0, "refractive_index_at_589_nm_by_polarisation": {"across c": 4.29, "along c": 3.35}, "birefringence_at_long_wavelengths": 0.085, "birefringence_at_589_nm": 0.949, "abbe_number": null, "onset_of_direct_absorption_at_1_per_μm_eV": 0.58, "onset_above_band_gap_eV": 0.1, "onset_of_direct_absorption_at_10_per_μm_eV": 1.9, "direct_absorption_at_589_nm_per_μm": 24, "efficiency_of_an_ideal_solar_cell_0.5_μm_thick_by_direct_absorption_percent": 12.6}, "ground_state": {"method": "r²SCAN+rVV10", "program": "dft", "energy_above_hull_meV_per_atom": 12, "magnetic_order": "none"}, "notes_on_the_results": {"notes": ["Every transition is moved up by 0.05 eV, which makes the least direct gap 0.58 eV, as in HSE06. The band gap in HSE06 is 0.48 eV, and without phonons nothing is absorbed between the two.", "The transition across r²SCAN+rVV10's least direct gap, at a point near k = (0.04, 0, 0), is allowed: its Kane energy 2|p|²/m is 2.54 eV, as a mean over polarisations (1.1 across c and 5.5 along c).", "The polarisations' onsets lie close together: their spread, from where one reaches 1 per μm to where all do, is 0.01 eV.", "Up to 8 eV, the mean ε₂, smoothed by 0.1 eV, has peaks of 2.3 at 0.7 eV, 17 at 3.3 eV, 15 at 4.2 eV and 5.2 at 6.4 eV.", "Light of 589 nm lies above the direct gap, so the index there is the real part of a complex one, which we haven't tested and which can change fast with the wavelength. The mean index doesn't rise from 656 nm to 486, where it is 3.77 and 3.55, so it has no Abbe number.", "Sunlight (AM1.5G) offers 66.8 mA/cm² above the band gap of 0.48 eV, of which a film 500 nm thick on a mirror, with no reflection at its front, absorbs 60.6 by direct transitions. With only the radiative loss of a perfect absorber with that gap, a film's efficiency would be 12.6%.", "Spin–orbit coupling, which is left out, narrows the least direct gap by 0.14 eV, and may move the onsets by as much.", "The onsets share the error of HSE06's gap. In our tests on 27 semiconductors to which it gave under 1 eV, HSE06 missed the measured gap by 0.2 eV on average.", "The remaining notes are on the crystal's structure and ground state.", "In r²SCAN+rVV10, a gap as narrow as this crystal's is often half the real one, or less."]}, "run_times": {"this_property": ["HSE06 single point with band energies (6 atoms, 98 k-points, bands at 6 k-points): 44 s on 16 vCPUs (Intel Xeon).", "r²SCAN+rVV10 single point with independent-particle optics, 2 runs (6 atoms, 243 k-points): 36 s (1 k-point for the optics, 11 empty bands) and 4.1 min (38 empty bands, k·p interpolation between the k-points) on 4 vCPUs (Intel Xeon).", "Together these used 31 vCPU-minutes."]}}